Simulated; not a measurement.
{"formula": "LiSr3MoO6", "space_group": "C2/c", "property": "refractive index and optical absorption", "method": {"name": "r²SCAN+U by independent particles, moved to HSE06's gap, without excitons, local fields, phonons or spin–orbit coupling", "program": "dft", "known_error": "We have no test on magnets, and in our tests on 54 other crystals with direct gaps over 1.2 eV, it missed the refractive index measured below the gap by 3% on average."}, "notes": ["In a magnet one shift for all transitions is crude, and those within an ion's own shell, which colour many such crystals, are missing.", "The onsets share the error of HSE06's gap. In our one test on a magnet of a 4d or 5d metal HSE06's gap was about 2 eV wider than the measured one, and in 44 magnetic insulators of 3d metals it missed by 0.7 eV on average.", "Coordinates of k are in the reciprocal axes of the conventional cell.", "The remaining notes are on the crystal's structure and ground state.", "The gap in r²SCAN+U may be too narrow, but a U on Mo or W can also open a gap in a crystal that is really a metal.", "r²SCAN+U can choose the wrong magnetic order, or give one to a crystal that really has none.", "A U can give moments to a compound with one d electron that really has none, as it does the metal SrVO₃, and VO₂, whose ions really pair.", "With a U, an order of the d orbitals can distort a crystal far more than it really does."], "caution": "Some of these results are doubtful; see the notes after them.", "values": {"refractive_index_at_long_wavelengths": 2.08, "electronic_permittivity": 4.34, "refractive_index_at_589_nm": 1.94, "refractive_index_at_589_nm_by_polarisation": {"at 18° from a": 1.79, "along b": 1.93, "at 14° from c": 2.1}, "birefringence_at_long_wavelengths": 0.066, "birefringence_at_589_nm": 0.314, "abbe_number": null, "onset_of_direct_absorption_at_1_per_μm_eV": 1.78, "onset_above_band_gap_eV": 0.27, "onset_of_direct_absorption_at_10_per_μm_eV": 3.91, "direct_absorption_at_589_nm_per_μm": 9.1, "efficiency_of_an_ideal_solar_cell_0.5_μm_thick_by_direct_absorption_percent": 14.6}, "structure": {"cell": {"a": 9.443, "b": 9.795, "c": 6.598, "beta": 93.95}, "sites": [["Li", "4e", 0, 0.7389, 0.25], ["Sr", "4e", 0, 0.3945, 0.25], ["Sr", "8f", 0.1748, 0.0699, 0.3941], ["Mo", "4c", 0.25, 0.25, 0], ["O", "8f", 0.0654, 0.1526, 0.0398], ["O", "8f", 0.1363, 0.4164, 0.9124], ["O", "8f", 0.2388, 0.1889, 0.7237]], "relaxed_in": "r²SCAN+U (U = 2.7 eV on Mo)", "starting_structure": "a guess, made by putting other elements into another crystal's structure, and relaxing or resizing it with learned potentials"}, "ground_state": {"method": "r²SCAN+U", "program": "dft", "energy_above_hull_meV_per_atom": 0, "magnetic_order": "ferromagnetic"}, "notes_on_the_results": {"notes": ["Every transition is moved up by 0.40 eV, which makes the least direct gap 1.54 eV, as in HSE06. The band gap in HSE06 is 1.51 eV, and without phonons nothing is absorbed between the two.", "The transition across r²SCAN+U's least direct gap, at the zone-boundary point k = (0, 1, 0), is forbidden or nearly so: its Kane energy 2|p|²/m is under 0.01 eV. No transition at that point up to 3.0 eV higher has a mean Kane energy of 1 eV.", "Some polarisation reaches 1 per μm at 1.68 eV, and at 1.83 eV all of them do, a spread of 0.15 eV. The first polarisation lies at 43° from c and the last at 22° from c, 20° apart.", "Up to 9 eV, the mean ε₂, smoothed by 0.1 eV, has peaks of 1.5 at 2.0 eV, 3.7 at 4.8 eV and 5.5 at 8.2 eV.", "Light of 589 nm lies above the direct gap, so the index there is the real part of a complex one, which we haven't tested and which can change fast with the wavelength. The mean index doesn't rise from 656 nm to 486, where it is 2.37 and 2.09, so it has no Abbe number.", "Sunlight (AM1.5G) offers 28.6 mA/cm² above the band gap of 1.51 eV, of which a film 500 nm thick on a mirror, with no reflection at its front, absorbs 13.3. With only the radiative loss of a perfect absorber with that gap, a film's efficiency would be 14.6%.", "HSE06 can hold up moments and open a false gap in a compound of a 4d or 5d metal that is really a metal, as many ruthenates and molybdates are.", "The remaining notes are on the crystal's structure and ground state.", "The crystal's relaxation began in space group R-3c with 22 atoms in the primitive cell, and didn't keep that symmetry."]}, "run_times": {"this_property": ["HSE06 single point with band energies, 2 runs (22 atoms, 30 k-points, bands at 5 k-points, spin-polarised): 40 to 84 s each on 16 vCPUs.", "PBEsol+U single point, 2 runs (22 atoms, 12 k-points, spin-polarised): 13 to 14 s each on 4 vCPUs (Intel Xeon).", "PBEsol+U search for the lowest filling of the orbitals (22 atoms, 12 k-points, spin-polarised, light settings): 3.8 min on 4 vCPUs (Intel Xeon).", "r²SCAN+U single point with independent-particle optics (22 atoms, 128 k-points, 190 bands, k·p interpolation between the k-points, spin-polarised): 42 s on 16 vCPUs (AMD EPYC).", "r²SCAN+U single point with independent-particle optics (22 atoms, 128 k-points, 1 k-point for the optics, 69 empty bands, spin-polarised): 63 s on 16 vCPUs (Intel Xeon).", "Together these used 78 vCPU-minutes."]}}